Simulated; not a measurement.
{"formula": "Ba4RhSbO8", "space_group": "Cmmm", "property": "point defect", "of": {"defect": "Fe on Rh's site"}, "method": {"name": "r²SCAN supercell at one k-point, searched from several starting structures in PBEsol, corrected for its size, and set against HSE06's band edges", "program": "VASP 6.6.1, with our DFT code for the band edges and the permittivity, and pydefect 0.10.1 for the correction", "known_error": "Twenty-nine levels of Ti to Cu, nearly all in tetrahedral semiconductors, were 0.2 eV from measured ones on average, but both in gaps of over 3.5 eV were 0.8 too high; formation energies were 0.5 eV off for Schottky and Frenkel pairs, nearly all in halides, and a like calculation of neutral oxygen vacancies was 0.8 eV off."}, "notes": ["Charges from +1 to −3 were calculated, in a supercell of 84 atoms whose images lie 11.5 Å apart. There, at one mean-value k-point, away from Γ, VASP relaxed 25 defect structures with PBEsol, and then, with r²SCAN, the best at each charge that the defect held. A relaxation stops, often at its first step in the second functional, once it is predicted to gain under 4 meV more in the first or 8 meV in the second, and that gain is counted. One that runs out of steps may have up to 50 meV left. The size correction (after Kumagai and Oba) uses a static permittivity of 12.8 to 15.8 by axis.", "The band edges are HSE06's, by our DFT code, 1.8 eV apart. Aligned by the mean electrostatic potential, HSE06's valence-band top lies 0.99 eV below r²SCAN's, and its conduction-band bottom 0.44 eV above r²SCAN's, whose gap is 0.42 eV with the supercell's settings. These values leave out spin–orbit coupling, which narrows the ground state's gap by 0.02 eV. Unless it is said below, a deep level stays put while those edges move, so its depth changes by that edge's shift.", "Only the nearest neighbours are listed, so longer bonds may be left out."], "caution": "Some of these results are doubtful; see the notes after them.", "values": {"stable_charges": null, "transition_levels": null, "formation_energy_with_fermi_level_at_valence_band_top_eV": null, "formation_energy_with_fermi_level_in_mid_gap_eV": null}, "structure": {"cell": {"a": 5.76, "b": 13.321, "c": 5.76}, "sites": [["Ba", "4i", 0, 0.3535, 0], ["Ba", "4j", 0, 0.144, 0.5], ["Rh", "2a", 0, 0, 0], ["Sb", "2c", 0.5, 0, 0.5], ["O", "4i", 0, 0.158, 0], ["O", "4j", 0, 0.3509, 0.5], ["O", "8o", 0.2535, 0, 0.2576]], "relaxed_in": "r²SCAN", "starting_structure": "a guess, made by putting other elements into another crystal's structure, and relaxing or resizing it with learned potentials"}, "ground_state": {"method": "r²SCAN", "program": "our DFT code", "energy_above_hull_meV_per_atom": 0, "magnetic_order": "none"}, "notes_on_the_results": {"notes": ["The defect's levels aren't settled, since at a charge of +1, −1 and −3 a run didn't finish or didn't settle.", "The study goes on without counting those runs of the defect, so none of the numbers below is settled. That leaves no calculated state at a charge of +1, −1 and −3, though one there may be stable. It may lie far lower, so any formation energy below may be far too high, and any charge beyond those that were calculated is a guess. The states that are counted give no level in the gap.", "At a charge of 0, with five unpaired electrons and 84% of the atoms' spin on one Fe, it has 6 O at 1.98 to 2.09 Å, where Rh had 6 O at 2.09 Å.", "Formation energy, not settled: −0.50 eV with the Fermi level in mid-gap (−0.50 eV at the valence-band top and −0.50 eV at the conduction-band bottom), under the conditions of growth that favour the defect most, with chemical potentials, counted from the elements at 0 K, of −1.79 eV for Fe and 0.00 eV for Rh, in equilibrium with solid Ba₅Sb₂O₁₀ (structure by analogy) and solid Ba₃Fe₂O₆ (structure by analogy). Where the energy is below zero, the defect would form until it had moved the Fermi level.", "At a charge of +1 and −1 at least one starting structure didn't settle, or rearranged the whole cell, and is left out. Where Fe has a partly filled d or f shell, its levels are less sure, since r²SCAN misplaces such a shell.", "The remaining notes are on the crystal's structure and ground state.", "In our tests on compounds of Rh, Ir, Pd, Pt or Au with oxygen or a halogen, so narrow a gap in r²SCAN was typically 45 to 65% narrower than HSE06's, which may itself be too wide."]}, "run_times": {"this_property": ["Our DFT code, r²SCAN single point (14 atoms, 48 k-points): 5 s on 4 vCPUs (AMD EPYC).", "Our DFT code, HSE06 single point with band energies (14 atoms, 90 k-points, bands at 4 k-points): 2.3 min on 16 vCPUs (Intel Xeon).", "Our DFT code, r²SCAN single point with band energies (14 atoms, 90 k-points, bands at 4 k-points): 10 s on 4 vCPUs (AMD EPYC).", "Our DFT code, r²SCAN DFPT Γ-point phonons, permittivity and Born charges with their ground state (14 atoms, 200 k-points, further k-points of its own for the field's response): 98 s on 16 vCPUs (AMD EPYC).", "pydefect, finite-size charge corrections, 20 runs: 1 to 3 s each on 4 vCPUs, summing to 41 s.", "Its runs, timed or not, include those on the perfect crystal, and any on an element, but not those behind its hull of competing phases."]}}